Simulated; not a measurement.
{"formula": "Co3Ni", "space_group": "Cmmm", "property": "magnetocrystalline anisotropy and orbital moments", "method": {"name": "r²SCAN with spin–orbit coupling, in the projected form, by second variation, summed by tetrahedra, without the spins' canting", "program": "dft", "known_error": "On 20 ferromagnetic metals in our tests, given their measured structures and orders, it had the measured easy direction for 16 and the anisotropy constant within a factor of two for 10, but another order can reverse its sign. r²SCAN has no unique form for spins that can tilt. On 60 random magnets with small cells, in the DFT code but with smearing, older PAW data and coarser k-meshes, the spin–orbit part in its multicollinear form, which we trust less, differed from the projected form's by a median of 21%, and had the other sign for 6."}, "notes": ["The anisotropy field is 2K/M, the magnetic hardness is √(K/μ₀M²), and the bound on the energy product is for a coercivity as large as that field.", "The anisotropy is for 0 K, and includes the dipolar energy. We haven't tested the orbital moments against measurements.", "An element's sites are numbered as they come in the structure.", "The remaining notes are on the crystal's structure and ground state.", "r²SCAN puts the magnetic metals Cr, Fe and Co too low in energy beside many of their compounds, so one that has been made can seem unstable, most of all where that element is among its competing phases.", "r²SCAN can give a metal moments that are too large, or that the real one lacks, and can choose the wrong order."], "caution": "The crystal's structure or ground state is in some doubt; see the notes after the results.", "values": {"anisotropy_constant_MJ_per_m3": 0.21, "anisotropy_energy_meV_per_magnetic_atom": 0.014, "easy_axis": "a", "hard_axis": "b", "direction_is_clear_of_the_k_point_error": true, "anisotropy_field_T": 0.3, "magnetic_hardness_parameter": 0.3, "bound_on_the_energy_product_kJ_per_m3": 337, "spin_magnetisation_T": 1.7, "orbital_moments_μB": {"spins along a": {"Co1": 0.078, "Co2": 0.079, "Ni": 0.047}, "spins along c": {"Co1": 0.079, "Co2": 0.083, "Ni": 0.037}}}, "structure": {"cell": {"a": 4.973, "b": 6.959, "c": 2.474}, "sites": [["Co", "2a", 0, 0, 0], ["Co", "4f", 0.25, 0.25, 0.5], ["Ni", "2b", 0.5, 0, 0]], "relaxed_in": "r²SCAN", "starting_structure": "a calculated one from the Alexandria database"}, "ground_state": {"method": "r²SCAN", "program": "dft", "energy_above_hull_meV_per_atom": 32, "magnetic_order": "ferromagnetic"}, "notes_on_the_results": {"notes": ["Spin–orbit coupling is added to the collinear state by second variation. In r²SCAN the spin moments within atomic spheres are Co1 1.91, Co2 2.00, Ni 0.74 μB. The magnetic atoms are taken to be those of Co1, Co2 and Ni.", "The easiest direction is a. Spins along c cost 0.0137 meV per magnetic atom more, and along b, the hardest, 0.0740. The barrier between the first two is K = 0.205 MJ/m³, to within about 0.042 from the k-points and how they are summed.", "In meV per magnetic atom, the energy along c less that along a is made of +0.0198 from spin–orbit coupling in second variation with smearing, −0.0031 from removing the smearing and −0.0030 from the dipolar fields between the atoms (without a sample's shape). Half the change in each element's spin–orbit energy is Co −0.0165, Ni +0.0368. That splits what two elements cause together equally between them, and would add up to the first part if second order were exact.", "Orbital moments are means over a site's atoms, projected on orthogonalised (Löwdin) atomic orbitals, in second variation, and positive where parallel to the atom's spin.", "The dipolar part is summed over the spin density of the run without spin–orbit coupling. It leaves out each atom's field on itself, taking an atom to be all the points that lie nearest to it.", "In its projected form, r²SCAN sees the spin density only along the direction that is being tested, so a tilt of the spins away from that direction has no exchange field. Symmetry lets the spins cant when they lie along some of these directions. The projected form leaves out the energy of that canting, which can exceed the whole anisotropy, and reverse its sign.", "The finest k-mesh has 8,192 points. The directions' energies are summed on it by tetrahedra, which have no smearing but converge more slowly with the k-mesh. The density, the spin and orbital moments and the elements' shares have a Gaussian smearing of 0.1 eV. The PAW data and the cutoff, of 561 eV, are the defaults of the DFT code.", "The remaining notes are on the crystal's structure and ground state.", "The crystal lies 32 meV per atom above another structure of this formula, one from the Materials Project in space group P6_3/mmc."]}, "run_times": {"this_property": ["r²SCAN single point (4 atoms, 1,024 k-points, spin-polarised): 30 s on 4 vCPUs (Intel Xeon).", "NumPy and SciPy, dipolar sum over the spin density: 2 s on 4 vCPUs (Intel Xeon).", "r²SCAN single point with force-theorem magnetic anisotropy, continued from the converged state (4 atoms, 1,024 k-points, 8,192-point k-mesh for the non-self-consistent bands, spin-polarised): 4.5 min on 4 vCPUs (Intel Xeon).", "Together these used 20 vCPU-minutes."]}}